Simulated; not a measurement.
{"formula": "Ga2SbAs", "space_group": "I-42d", "property": "Seebeck coefficient against doping and temperature", "of": {"carriers": "electrons"}, "method": {"name": "Boltzmann equation at a constant relaxation time, on r²SCAN's bands with spin–orbit coupling and without rVV10", "program": "The DFT code and BoltzTraP2 26.3.1", "known_error": "In our tests on 18 doped crystals with gaps under 1 eV in r²SCAN, it missed 76 measured coefficients by 24 μV/K in the median, and nine in ten by under 100."}, "notes": ["BoltzTraP2 interpolated the bands from 182 k-points that symmetry leaves distinct, and misses further points near the edges by about 2 meV.", "The undoped values hang on the gap, and the coefficient above all on the assumption that electrons and holes have the same relaxation time. At 300 and 600 K they hold only for a perfect crystal, since a real one's defects can outnumber so few carriers. At 300 K the coefficient can be tens of μV/K off, since the sums count no state over 18 kT from the Fermi level.", "Each mass is that of one parabolic band with as many electrons and the same conductivity or Seebeck coefficient. Those are of the electrons alone, and count the undoped crystal's own among them.", "The values without an axis are for grains of all orientations side by side.", "While one sign of carrier conducts, the coefficient depends on how the relaxation time changes with energy, and not on its length. The second set of values has scattering in proportion to the density of states, which in doped crystals missed measurements by more, nearly always falling short, and sometimes had the wrong sign.", "Doping only moves the Fermi level in the static crystal's bands, which is crude at 10²¹ per cm³. Phonon drag and polarons are left out, and whether the crystal can be so doped or so heated isn't calculated.", "The remaining notes are on the crystal's structure and ground state.", "Without spin–orbit coupling, a narrow gap in r²SCAN+rVV10 of a compound of Sb, Te, Hg or Tl can be too wide as well as too narrow.", "With spin–orbit coupling a gap in r²SCAN+rVV10 is usually too narrow, so it needn't be nearer the real one than the gap without."], "caution": "Some of these results are doubtful; see the notes after them.", "structure": {"cell": {"a": 5.88, "c": 11.717}, "sites": [["Ga", "8d", 0.2749, 0.25, 0.125], ["Sb", "4a", 0, 0, 0], ["As", "4b", 0, 0, 0.5]], "relaxed_in": "r²SCAN+rVV10", "starting_structure": "a calculated one from the Alexandria database"}, "values": {"net_doping_per_cm3": [1e+18, 1e+19, 1e+20, 1e+21], "seebeck_coefficient_microvolt_per_K": {"300 K": [-117, -102, -81, null], "600 K": [-278, -206, -140, null], "900 K": [-407, -304, -188, null]}, "seebeck_coefficient_with_scattering_by_density_of_states_microvolt_per_K": {"300 K": [-64, 44, -17, null], "600 K": [-146, -10, 29, null], "900 K": [-232, -76, 22, null]}, "seebeck_coefficient_by_axis_microvolt_per_K": {"a": {"300 K": [-117, -103, -80, null], "600 K": [-279, -207, -141, null], "900 K": [-409, -306, -190, null]}, "c": {"300 K": [-116, -99, -81, null], "600 K": [-275, -203, -140, null], "900 K": [-402, -301, -186, null]}}, "conductivity_over_relaxation_time_1e18_per_ohm_m_s": {"300 K": [0.55, 3.1, 19, null], "600 K": [0.39, 2.7, 18, null], "900 K": [0.3, 2.2, 17, null]}, "conductivity_over_relaxation_time_by_axis_1e18_per_ohm_m_s": {"a": {"300 K": [0.54, 3.1, 19, null], "600 K": [0.39, 2.7, 18, null], "900 K": [0.3, 2.2, 17, null]}, "c": {"300 K": [0.57, 3.2, 19, null], "600 K": [0.4, 2.7, 18, null], "900 K": [0.3, 2.2, 17, null]}}, "undoped_seebeck_coefficient_microvolt_per_K": {"300 K": -740, "600 K": -373, "900 K": -280}, "undoped_seebeck_coefficient_with_scattering_by_density_of_states_microvolt_per_K": {"300 K": -922, "600 K": -454, "900 K": -310}, "undoped_seebeck_coefficient_by_axis_microvolt_per_K": {"a": {"300 K": -744, "600 K": -374, "900 K": -283}, "c": {"300 K": -733, "600 K": -371, "900 K": -274}}, "undoped_conductivity_over_relaxation_time_1e18_per_ohm_m_s": {"300 K": 1.7e-05, "600 K": 0.011, "900 K": 0.13}, "undoped_conductivity_over_relaxation_time_by_axis_1e18_per_ohm_m_s": {"a": {"300 K": 1.6e-05, "600 K": 0.011, "900 K": 0.13}, "c": {"300 K": 1.7e-05, "600 K": 0.011, "900 K": 0.13}}, "undoped_carriers_of_each_sign_per_cm3": {"300 K": 23000000000000.0, "600 K": 2.1e+16, "900 K": 4e+17}, "fermi_level_above_the_conduction_band_bottom_eV": {"300 K": [0.08, 0.23, 0.36, null], "600 K": [0.02, 0.17, 0.34, null], "900 K": [-0.09, 0.08, 0.3, null]}, "conductivity_mass_in_electron_masses": {"300 K": [0.051, 0.09, 0.15, null], "600 K": [0.072, 0.11, 0.15, null], "900 K": [0.11, 0.13, 0.16, null]}, "seebeck_mass_in_electron_masses": {"300 K": [0.044, 0.17, 0.6, null], "600 K": [0.092, 0.23, 0.6, null], "900 K": [0.25, 0.35, 0.62, null]}, "highest_power_factor_over_relaxation_time_1e10_W_per_m_K2_s": {"300 K": 12, "600 K": 39, "900 K": 77}, "doping_at_that_power_factor_per_cm3": {"300 K": 1e+20, "600 K": 2e+20, "900 K": 4e+20}, "seebeck_coefficient_at_that_power_factor_microvolt_per_K": {"300 K": -79, "600 K": -107, "900 K": -112}, "with_a_coefficient_of_at_least_100_microvolt_per_K": {"highest_power_factor_over_relaxation_time_1e10_W_per_m_K2_s": {"300 K": 11}, "doping_at_that_power_factor_per_cm3": {"300 K": 5e+19}, "seebeck_coefficient_at_that_power_factor_microvolt_per_K": {"300 K": -101}}, "gap_of_these_bands_eV": 0.55}, "ground_state": {"method": "r²SCAN+rVV10", "program": "dft", "energy_above_hull_meV_per_atom": 17, "magnetic_order": "none"}, "notes_on_the_results": {"notes": ["The undoped crystal's own electrons and holes change the coefficient by 10 μV/K or more up to 10¹⁸ per cm³ at 900 K, and the second set's often at heavier doping and lower temperature too. Those values hang on the gap, and on giving electrons and holes the same relaxation time. r²SCAN usually makes a gap too narrow. HSE06 gives these bands a gap of 0.97 eV.", "The bands have a gap of 0.55 eV, against a gap of 0.70 eV without spin–orbit coupling.", "Within 0.3 eV of their bottom, the conduction bands have minima at Γ (one valley) and at the zone-boundary point k = (0.5, 0.5, 0) (2 valleys, shared by 2 bands, 0.26 eV higher). Here k is in the reciprocal axes of the conventional cell. Valleys with a barrier of under 15 meV between them count as one.", "A null Seebeck coefficient at one doping is where the Fermi level would lie over 0.5 eV beyond the gap, which wasn't calculated.", "The highest power factor is sought among the dopings of 10¹⁷ to 10²¹ per cm³ that give the coefficient the carriers' own sign, and leave the Fermi level within 0.5 eV of the gap. At 900 K it is still rising at one of those limits. At 300 K its coefficient is under 100 μV/K in size, so the carriers' own conduction of heat would leave a poor thermoelectric."]}, "run_times": {"this_property": ["r²SCAN single point, 2 runs (8 atoms): 12 s (200 k-points) and 13 s (75 k-points) on 4 vCPUs.", "r²SCAN single point with band energies, 2 runs (8 atoms, 147 k-points): 14 s (bands at 70 k-points) and 15 s (bands at 3 k-points) on 4 vCPUs (Intel Xeon).", "r²SCAN+SOC single point with band energies, 4 runs (8 atoms, 5×5×5 k-mesh): from 14 s (bands at 16 k-points) to 33 s (bands at 85 k-points) on 16 vCPUs (AMD EPYC), summing to 94 s.", "BoltzTraP2, band interpolation and Boltzmann transport (8 atoms, 18 bands, 182 irreducible k-points): 12 s on 4 vCPUs (AMD EPYC).", "BoltzTraP2, band interpolation and search for valleys (8 atoms, 18 bands, 182 irreducible k-points): 9 s on 4 vCPUs (AMD EPYC).", "Together these used 30 vCPU-minutes."]}}